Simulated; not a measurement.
{"formula": "ZnBe3O4", "space_group": "I-42m", "property": "electronic permittivity and Born charges", "method": {"name": "HSE06 perturbation theory, with the ions held, on the structure from r²SCAN", "program": "dft", "known_error": "In our tests of HSE06 on 19 crystals without moments, the electronic permittivity was typically 2% from the measured one, and at worst 35% too low."}, "notes": ["The indices and the reflectance, at normal incidence, hold well below the gap and above the vibrations, and the polarisability is by Clausius and Mossotti's relation. A single permittivity is a mean over directions, and the single index and the reflectance follow from the mean electronic permittivity. The principal indices are listed lowest first, and the birefringence is their spread.", "Tensors have x along a and y in the plane of a and b, and a Born tensor is that of the atom at its site's listed position, with a row for each direction of the field. An element's sites are numbered in the structure's order.", "The structure's stability wasn't tested in HSE06.", "The remaining notes are on the crystal's structure and ground state.", "The gap in r²SCAN is typically 20 to 30% too narrow, by our tests."], "structure": {"cell": {"a": 4.021, "c": 7.839}, "sites": [["Zn", "2a", 0, 0, 0], ["Be", "2b", 0, 0, 0.5], ["Be", "4d", 0, 0.5, 0.25], ["O", "8i", 0.2209, 0.2209, 0.3631]], "relaxed_in": "r²SCAN", "starting_structure": "a calculated one from the Materials Project"}, "values": {"electronic_permittivity": 3.18, "refractive_index": 1.78, "principal_refractive_indices": [1.78, 1.784, 1.784], "birefringence": 0.004, "reflectance_below_the_gap": 0.079, "electronic_polarisability_Å3_per_formula_unit": 6.36, "electronic_permittivity_tensor": [[3.18, 0, 0], [0, 3.18, 0], [0, 0, 3.17]], "born_charges_e": [{"site": "Zn", "mean": 1.95, "tensor": [[1.94, 0, 0], [0, 1.94, 0], [0, 0, 1.98]]}, {"site": "Be1", "mean": 1.84, "tensor": [[1.81, 0, 0], [0, 1.81, 0], [0, 0, 1.91]]}, {"site": "Be2", "mean": 1.9, "tensor": [[1.93, -0.09, 0], [0.09, 1.93, 0], [0, 0, 1.83]]}, {"site": "O", "mean": -1.9, "tensor": [[-1.9, 0.04, 0.05], [0.04, -1.9, 0.05], [0.06, 0.06, -1.89]]}]}, "ground_state": {"method": "r²SCAN", "program": "dft", "energy_above_hull_meV_per_atom": 83, "magnetic_order": "none"}, "run_times": {"this_property": ["HSE06 single point (8 atoms, 36 k-points): 7 s on 16 vCPUs (AMD EPYC).", "HSE06 DFPT permittivity and Born charges with their ground state (8 atoms, 36 k-points, 144-point k-mesh for the field's response in a reduced basis, 600-point k-mesh for the sum of the electric susceptibility, 3×3×3 k-mesh for the exact exchange in that response): 4.2 min on 16 vCPUs (AMD EPYC).", "Together these used 69 vCPU-minutes."]}}